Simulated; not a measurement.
{"formula": "K2Tl2Se2S", "space_group": "C2/m", "property": "relaxed structure and formation energy", "method": {"name": "r²SCAN+rVV10", "program": "our DFT code"}, "notes": ["A learned potential took the relaxation's first steps, and DFT finished it. No distortion of lower symmetry was looked for, except any that an order of spins or orbitals brings, so the crystal may be unstable against one.", "The values with spin–orbit coupling rest on a further run, with no atom moved. All the others leave it out. In our tests on six compounds, our DFT code and VASP differed by 0.01 eV per atom on average in the coupling's effect on the formation energy.", "The hull is built from a list of measured and predicted phases of these elements, in the same method. Most of those were relaxed by a learned potential and then loosely by DFT, which in a few left the potential's cell as it was.", "Without spin–orbit coupling, which lowers free atoms of Tl, Pb, Bi and Po, the cohesive energy is too high.", "The formation energy is relative to bcc K, hcp Tl, trigonal Se and orthorhombic S₈.", "Our list of phases has no other structure of this formula, so none was compared."], "caution": "Some of these results are doubtful; see the notes after them.", "values": {"formation_energy_eV_per_atom": -0.791, "energy_above_hull_meV_per_atom": 63, "cohesive_energy_eV_per_atom": 2.94, "band_gap_eV": 0.28, "gap_is_direct": false, "least_direct_gap_eV": 0.41, "density_g_per_cm3": 5.03, "volume_Å3_per_atom": 31.95, "magnetic_order": "none", "formation_energy_with_spin_orbit_eV_per_atom": -0.773, "band_gap_with_spin_orbit_eV": 0.27, "least_direct_gap_with_spin_orbit_eV": 0.4, "dimensions_of_bonding": 3, "is_polar": false, "nearest_neighbours_Å": {"Tl–S": 2.65, "Tl–Se": 2.86, "K–S": 3.14}, "neighbours": {"K": "2 S at 3.14 Å and 4 Se (2 at 3.40 and 2 at 3.57 Å) [distorted KS₂Se₄ trigonal prism]", "Tl": "1 S at 2.65 Å and 3 Se (2 at 2.86 and 1 at 3.00 Å) [TlSSe₃, with angles of 96, 97, 98 and 129°]", "Se": "3 Tl (2 at 2.86 and 1 at 3.00 Å) and 4 K (2 at 3.40 and 2 at 3.57 Å)", "S": "2 Tl at 2.65 Å (180° apart) and 4 K at 3.14 Å"}, "shortest_distances_of_other_pairs_Å": {"K–K": 3.73, "Tl–Tl": 3.9, "K–Tl": 3.92}, "lowest_mixture_of_other_formulas": [{"formula": "K3TlS3", "space_group": "P2_1/c", "share_of_atoms": 0.333, "formation_energy_eV_per_atom": -1.063, "structure_is_by_analogy": true}, {"formula": "KTlSe2", "space_group": "I4/mcm", "share_of_atoms": 0.286, "formation_energy_eV_per_atom": -0.808, "structure_is_from": "the Materials Project"}, {"formula": "Tl2Se", "space_group": "P3", "share_of_atoms": 0.214, "formation_energy_eV_per_atom": -0.424, "structure_is_by_analogy": true}, {"formula": "K3TlSe3", "space_group": "P2_1/c", "share_of_atoms": 0.167, "formation_energy_eV_per_atom": -1.066, "structure_is_from": "Alexandria"}], "energy_above_that_mixture_meV_per_atom": 63}, "structure": {"cell": {"a": 14.758, "b": 4.249, "c": 8.162, "beta": 119.08}, "sites": [["K", "4i", 0.4667, 0, 0.2483], ["Tl", "4i", 0.1957, 0, 0.2714], ["Se", "4i", 0.1563, 0, 0.5996], ["S", "2a", 0, 0, 0]], "relaxed_in": "r²SCAN+rVV10", "before_relaxation": {"source": "a calculated one from the Alexandria database", "space_group": "C2/m", "cell": {"a": 14.932, "b": 4.357, "c": 8.409, "beta": 119.44}, "sites": [["K", "4i", 0.4647, 0, 0.2416], ["Tl", "4i", 0.1951, 0, 0.277], ["Se", "4i", 0.1578, 0, 0.6025], ["S", "2a", 0, 0, 0]]}}, "notes_on_the_results": {"notes": ["With a gap as narrow as this crystal's, r²SCAN+rVV10 can put the wrong valley lowest, as it does in Ge.", "Through its 3 Se and 1 S, Tl shares edges with 2 Tl, and corners with 3 Tl (Tl–Se/S–Tl 96 to 180°). That count leaves out K.", "No moments survive from a start with parallel spins.", "The band gap is indirect, from a point near k = (0.17, 0.17, 0.33) to a point near k = (0.4, 0, 0.05). The least direct gap lies at a point near k = (0.3, 0, 0.17). Here k is in the reciprocal axes of the conventional cell.", "Spin–orbit coupling changes the gap by at most a third, and on average narrows the direct gaps by under a third of the least one, so the bands are taken not to be inverted by it.", "In r²SCAN+rVV10, a gap as narrow as this crystal's is often half the real one, or less."], "on_the_method": {"known_error": "On compounds with a large volume per atom in our tests, it missed measured formation enthalpies by 0.06 eV per atom and volumes by 1.7% on average. Its competing phases and elements may have used any of our builds. Put on one zero, their energies agreed within 0.13 meV per atom in nine of ten, but about one magnetic run in fifty ended in another state."}}, "run_times": {"relaxation_and_ground_state": ["The learned potential PET-MAD, first guess at the structure, which DFT may not use (7 atoms): 15 s on 4 vCPUs (AMD EPYC).", "Our DFT code, r²SCAN+rVV10 single point, 5 runs (7 atoms): from 8 s (60 k-points, light settings) to 17 s (48 k-points, spin-polarised) on 4 vCPUs (Intel Xeon), summing to 62 s.", "Our DFT code, r²SCAN+rVV10 relaxation (7 atoms, 96 k-points, 5 steps): 10 s on 16 vCPUs (Intel Xeon).", "Our DFT code, r²SCAN+rVV10 single point with band energies, 2 runs (7 atoms, 108 k-points): 9 s (bands at 174 k-points) and 9 s (bands at 79 k-points) on 16 vCPUs (Intel Xeon).", "Our DFT code, r²SCAN+rVV10 single point with band energies, 2 runs (7 atoms, 108 k-points, bands at 25 k-points): 12 to 17 s each on 4 vCPUs (Intel Xeon).", "Our DFT code, r²SCAN+rVV10+SOC single point with band energies, 2 runs (7 atoms, 60 k-points): 11 s (bands at 15 k-points) and 20 s (with a search for the band edges over many further k-points) on 16 vCPUs (Intel Xeon).", "Together these used 23 vCPU-minutes."]}}